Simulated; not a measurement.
{"material": "amorphous Al₀.₇Ca₀.₃O₁.₃₅ on 3C-SiC", "family": "amorphous insulators on silicon, germanium and other cubic channels", "design": {"channel": "3C-SiC", "host": "Al", "guest": "Ca", "share": 0.3, "nitrogen": 0}, "what": "one periodic stack of amorphous Al₀.₇Ca₀.₃O₁.₃₅ and 3C-SiC(001), with two interfaces", "formula": "Al28Ca12C60O74Si70", "method": "A stack is periodic, with two abrupt interfaces on 3C-SiC(001), and has no native oxide, interlayer, hydrogen or fixed charge. Both of the channel's faces end in Si. The insulator has just enough extra anions to take the electrons of the faces' cut bonds. The insulator was melted and quenched between the faces by the learned potential PET-MAD, with every mass set to 25 u, under restraints that keep the channel whole, its back bonds free of anions, the anions apart and the film unpolarised. Then r²SCAN relaxed it for up to about eight steps at one k-point, with the channel's inner planes held, and lined up the two sides by the potentials at their atoms. The insulator's edges are medians over 6 cells of the glass alone, which PET-MAD quenched and r²SCAN relaxed. They are from PBE0 with 1/ε∞ of exact exchange, in one snapshot of PET-MAD's zero-point and 300 K vibrations. The channel's edges are HSE06's at r²SCAN's lattice, with the valence edge raised as spin–orbit coupling raises r²SCAN's. The code is our DFT code, but for the channel's lattice and spin–orbit shift and the glass's ε∞, which are VASP's.", "check_against_measurements": {"summary": "This method failed its check, against internal photoemission from one group on 12 channels and photoemission from seven groups on silicon. Between channels, a change in the insulator's conduction edge over the channel's valence edge was 0.68 eV off (root mean square), where 0.5 was allowed and predicting no change gives 0.70. A change of insulator was 0.69 eV off for electrons, against 0.64, and 0.87 for holes, against 0.92. Without silica, both were about twice as far off as predicting no change. Against internal photoemission, the conduction edges of insulators other than silica lay 0.5 eV too low on silicon, on average, and 0.5 eV too high on germanium. Barriers for holes were 0.7 eV too high on average, and Al₂O₃'s and HfO₂'s on silicon 0.9 to 2.3 eV too high. Nine of the alloy channels weren't compared, SiGe among them. The channel's gap, which the barrier for electrons subtracts, is unchecked, as are the density, the permittivity and the bonds.", "properties": {}}, "caveats": ["The potential feels no long-range field, and it sets where the ions near the interface end up, and so the interface's dipole. Melting eight pairs again in r²SCAN moved their mean barriers by up to 0.7 eV, and the standard errors leave that out.", "A stack has a gap if r²SCAN gives it over 0.3 eV at its one k-point. The others are averaged in, and the mean is unsound if they are the majority.", "By our own rule, a cell is partly crystallised if its cations' strongest Bragg peak is over half a perfect crystal's. Glassy ones have 0.15 to 0.4 of it, and some lie between.", "The hybrid's gaps of these glasses can miss those of real films by about 2 eV either way. Silica's is 9.9 eV against a measured 8.9 (Afanas'ev and Stesmans, 2000)."], "this_stack": {"electron_barrier_ev": 2.986, "hole_barrier_ev": 1.671, "r2scan_gap_at_one_k_point_ev": 2.256}, "mean_of_all_stacks": {"electron_barrier_ev": 2.824, "hole_barrier_ev": 1.827, "percent_with_a_gap": 100.0}, "partly_crystallised": false, "strongest_bragg_peak_of_the_cations": 0.25, "mean_atom_of_the_channel_faces": {"bonds_to_insulator_anions": 2.0, "bonds_to_insulator_cations": 0.0, "bonds_along_the_face": 0.0, "share_with_under_four_bonds": 0.0}, "largest_force_left_ev_angstrom": 0.058, "quench_ps": 13.8, "structure_from_learned_potential": {"lattice_angstrom": [[8.708, 4.354, 0.0], [-4.354, 8.708, 0.0], [0.0, 0.0, 30.973]], "sites_fractional": [["Si", 0.0209, 0.0185, 0.4289], ["Si", 0.3077, 0.1043, 0.4183], ["Si", 0.2322, 0.4031, 0.4242], ["Si", 0.5163, 0.5081, 0.4176], ["Si", 0.3808, 0.7941, 0.4178], ["Si", 0.6716, 0.8862, 0.4236], ["Si", 0.5891, 0.1984, 0.4164], ["Si", 0.8728, 0.2999, 0.4299], ["Si", 0.8039, 0.6025, 0.4209], ["Si", 0.0944, 0.6991, 0.4205], ["C", 0.2578, 0.2545, 0.3857], ["C", 0.3476, 0.9506, 0.385], ["C", 0.4493, 0.6511, 0.3841], ["C", 0.5503, 0.3522, 0.3839], ["C", 0.645, 0.043, 0.3875], ["C", 0.7457, 0.7508, 0.3872], ["C", 0.8497, 0.4479, 0.3888], ["C", 0.95, 0.1566, 0.3918], ["C", 0.0457, 0.8576, 0.39], ["C", 0.1526, 0.5459, 0.3885], ["Si", 0.0989, 0.2039, 0.353], ["Si", 0.1949, 0.9017, 0.3514], ["Si", 0.2983, 0.5981, 0.3507], ["Si", 0.4013, 0.302, 0.3494], ["Si", 0.4984, 0.9976, 0.3502], ["Si", 0.6, 0.7008, 0.3502], ["Si", 0.7039, 0.4003, 0.3508], ["Si", 0.8023, 0.0988, 0.3534], ["Si", 0.898, 0.8039, 0.3528], ["Si", 0.0009, 0.4963, 0.3529], ["C", 0.15, 0.05, 0.3163], ["C", 0.45, 0.15, 0.3163], ["C", 0.35, 0.45, 0.3163], ["C", 0.65, 0.55, 0.3163], ["C", 0.55, 0.85, 0.3163], ["C", 0.85, 0.95, 0.3163], ["C", 0.75, 0.25, 0.3163], ["C", 0.05, 0.35, 0.3163], ["C", 0.95, 0.65, 0.3163], ["C", 0.25, 0.75, 0.3163], ["Si", 0.0, 0.0, 0.2812], ["Si", 0.3, 0.1, 0.2812], ["Si", 0.2, 0.4, 0.2812], ["Si", 0.5, 0.5, 0.2812], ["Si", 0.4, 0.8, 0.2812], ["Si", 0.7, 0.9, 0.2812], ["Si", 0.6, 0.2, 0.2812], ["Si", 0.9, 0.3, 0.2812], ["Si", 0.8, 0.6, 0.2812], ["Si", 0.1, 0.7, 0.2812], ["C", 0.25, 0.25, 0.246], ["C", 0.35, 0.95, 0.246], ["C", 0.45, 0.65, 0.246], ["C", 0.55, 0.35, 0.246], ["C", 0.65, 0.05, 0.246], ["C", 0.75, 0.75, 0.246], ["C", 0.85, 0.45, 0.246], ["C", 0.95, 0.15, 0.246], ["C", 0.05, 0.85, 0.246], ["C", 0.15, 0.55, 0.246], ["Si", 0.1, 0.2, 0.2109], ["Si", 0.2, 0.9, 0.2109], ["Si", 0.3, 0.6, 0.2109], ["Si", 0.4, 0.3, 0.2109], ["Si", 0.5, 1.0, 0.2109], ["Si", 0.6, 0.7, 0.2109], ["Si", 0.7, 0.4, 0.2109], ["Si", 0.8, 0.1, 0.2109], ["Si", 0.9, 0.8, 0.2109], ["Si", 1.0, 0.5, 0.2109], ["C", 0.15, 0.05, 0.1757], ["C", 0.45, 0.15, 0.1757], ["C", 0.35, 0.45, 0.1757], ["C", 0.65, 0.55, 0.1757], ["C", 0.55, 0.85, 0.1757], ["C", 0.85, 0.95, 0.1757], ["C", 0.75, 0.25, 0.1757], ["C", 0.05, 0.35, 0.1757], ["C", 0.95, 0.65, 0.1757], ["C", 0.25, 0.75, 0.1757], ["Si", 0.0, 0.0, 0.1406], ["Si", 0.3, 0.1, 0.1406], ["Si", 0.2, 0.4, 0.1406], ["Si", 0.5, 0.5, 0.1406], ["Si", 0.4, 0.8, 0.1406], ["Si", 0.7, 0.9, 0.1406], ["Si", 0.6, 0.2, 0.1406], ["Si", 0.9, 0.3, 0.1406], ["Si", 0.8, 0.6, 0.1406], ["Si", 0.1, 0.7, 0.1406], ["C", 0.25, 0.25, 0.1054], ["C", 0.35, 0.95, 0.1054], ["C", 0.45, 0.65, 0.1054], ["C", 0.55, 0.35, 0.1054], ["C", 0.65, 0.05, 0.1054], ["C", 0.75, 0.75, 0.1054], ["C", 0.85, 0.45, 0.1054], ["C", 0.95, 0.15, 0.1054], ["C", 0.05, 0.85, 0.1054], ["C", 0.15, 0.55, 0.1054], ["Si", 0.0998, 0.1983, 0.0713], ["Si", 0.1955, 0.8993, 0.0689], ["Si", 0.2968, 0.6021, 0.0706], ["Si", 0.4029, 0.2988, 0.0709], ["Si", 0.5033, 0.002, 0.0692], ["Si", 0.5995, 0.7027, 0.0721], ["Si", 0.6978, 0.3998, 0.0711], ["Si", 0.7956, 0.1004, 0.0686], ["Si", 0.9026, 0.8014, 0.0693], ["Si", 0.0022, 0.4979, 0.0719], ["C", 0.147, 0.0518, 0.0345], ["C", 0.4556, 0.1539, 0.0321], ["C", 0.351, 0.4507, 0.0378], ["C", 0.6488, 0.5527, 0.038], ["C", 0.55, 0.8473, 0.0359], ["C", 0.8479, 0.9504, 0.0325], ["C", 0.7432, 0.2562, 0.0326], ["C", 0.0514, 0.3491, 0.0365], ["C", 0.9551, 0.6433, 0.0356], ["C", 0.2416, 0.7488, 0.0311], ["Si", 0.9911, 0.025, 0.998], ["Si", 0.3008, 0.0971, 0.0016], ["Si", 0.2093, 0.3822, 0.0041], ["Si", 0.4932, 0.5223, 0.005], ["Si", 0.3993, 0.807, 0.0012], ["Si", 0.7027, 0.8733, 0.9982], ["Si", 0.5911, 0.2335, 0.9926], ["Si", 0.8989, 0.3089, 0.0023], ["Si", 0.8016, 0.5908, 0.0051], ["Si", 0.0982, 0.6632, 0.9954], ["O", 0.8354, 0.2396, 0.6412], ["O", 0.3931, 0.9942, 0.5186], ["Al", 0.6938, 0.6585, 0.6756], ["O", 0.8549, 0.4551, 0.9745], ["O", 0.8297, 0.8501, 0.5485], ["Al", 0.3989, 0.6687, 0.7002], ["O", 0.2541, 0.2427, 0.9763], ["Al", 0.2309, 0.4448, 0.6609], ["O", 0.0701, 0.1293, 0.7609], ["O", 0.9094, 0.7314, 0.8798], ["O", 0.8667, 0.897, 0.7894], ["O", 0.4359, 0.532, 0.7366], ["O", 0.6203, 0.6824, 0.5711], ["O", 0.9496, 0.651, 0.4459], ["Al", 0.3001, 0.8851, 0.5504], ["O", 0.2287, 0.1295, 0.8476], ["O", 0.95, 0.0354, 0.4754], ["O", 0.4145, 0.2873, 0.5384], ["O", 0.6934, 0.8936, 0.8638], ["O", 0.6604, 0.0088, 0.6215], ["Al", 0.8283, 0.077, 0.6134], ["O", 0.9176, 0.3354, 0.4778], ["Al", 0.3376, 0.2793, 0.8488], ["O", 0.1911, 0.8299, 0.8892], ["O", 0.9441, 0.1736, 0.9755], ["O", 0.0283, 0.4735, 0.8815], ["Al", 0.4436, 0.9555, 0.7378], ["O", 0.1781, 0.6033, 0.7781], ["Al", 0.9099, 0.5708, 0.9091], ["Al", 0.7123, 0.8065, 0.7748], ["O", 0.3481, 0.803, 0.7361], ["Ca", 0.5852, 0.3777, 0.8992], ["O", 0.2607, 0.3321, 0.7981], ["O", 0.3618, 0.7223, 0.533], ["O", 0.8446, 0.0934, 0.7244], ["Al", 0.7513, 0.3937, 0.6276], ["O", 0.8104, 0.7167, 0.6395], ["Ca", 0.2777, 0.495, 0.5197], ["O", 0.1747, 0.3488, 0.468], ["O", 0.2415, 0.7457, 0.4453], ["O", 0.1782, 0.0584, 0.4471], ["Al", 0.1558, 0.9628, 0.8525], ["Al", 0.0179, 0.8432, 0.9101], ["O", 0.6937, 0.4758, 0.6753], ["O", 0.6489, 0.0972, 0.5146], ["Ca", 0.2232, 0.5843, 0.8994], ["Al", 0.279, 0.4637, 0.7558], ["O", 0.3523, 0.9532, 0.9748], ["Al", 0.525, 0.9106, 0.6403], ["Al", 0.9676, 0.9829, 0.7478], ["O", 0.6144, 0.2479, 0.7546], ["O", 0.6926, 0.6666, 0.8114], ["Al", 0.5606, 0.1266, 0.7953], ["Ca", 0.0355, 0.7431, 0.6609], ["Al", 0.1842, 0.7795, 0.7625], ["Ca", 0.5391, 0.0157, 0.9028], ["O", 0.9628, 0.956, 0.6245], ["Ca", 0.6638, 0.4921, 0.7561], ["Ca", 0.5765, 0.8387, 0.5183], ["Al", 0.7979, 0.6894, 0.5836], ["Al", 0.4773, 0.1435, 0.5119], ["Al", 0.4452, 0.6796, 0.5839], ["O", 0.6455, 0.944, 0.9573], ["Al", 0.8128, 0.0058, 0.5131], ["O", 0.2591, 0.6241, 0.6696], ["O", 0.6557, 0.5552, 0.4462], ["O", 0.0316, 0.9318, 0.9589], ["O", 0.1746, 0.5184, 0.9755], ["O", 0.3874, 0.0974, 0.7683], ["O", 0.6126, 0.1914, 0.943], ["O", 0.5875, 0.9435, 0.7736], ["O", 0.0068, 0.6908, 0.5839], ["O", 0.7543, 0.1357, 0.8163], ["Al", 0.2237, 0.1341, 0.7873], ["O", 0.3644, 0.4154, 0.883], ["O", 0.8724, 0.3687, 0.7625], ["O", 0.0577, 0.8419, 0.7264], ["O", 0.715, 0.2481, 0.4454], ["O", 0.1887, 0.9152, 0.8], ["O", 0.3823, 0.4676, 0.4461], ["O", 0.529, 0.7321, 0.6638], ["O", 0.3528, 0.3176, 0.6422], ["O", 0.7178, 0.7091, 0.7283], ["O", 0.7289, 0.5608, 0.897], ["O", 0.5387, 0.3937, 0.9756], ["Ca", 0.5512, 0.2217, 0.6764], ["O", 0.748, 0.89, 0.4687], ["Al", 0.83, 0.9858, 0.8388], ["Al", 0.0174, 0.5037, 0.5894], ["O", 0.4006, 0.8567, 0.6006], ["O", 0.3733, 0.5209, 0.5888], ["O", 0.1356, 0.9436, 0.5497], ["O", 0.4698, 0.0058, 0.6851], ["O", 0.4494, 0.1568, 0.4476], ["Al", 0.4345, 0.354, 0.5925], ["Al", 0.7349, 0.7144, 0.8638], ["Al", 0.7909, 0.2094, 0.7641], ["O", 0.7599, 0.7244, 0.9777], ["O", 0.1015, 0.4042, 0.5533], ["O", 0.8758, 0.1204, 0.5565], ["O", 0.6089, 0.3267, 0.6008], ["O", 0.8306, 0.4925, 0.5846], ["O", 0.1958, 0.3809, 0.7138], ["Al", 0.9946, 0.876, 0.5747], ["O", 0.9823, 0.987, 0.8699], ["Ca", 0.7554, 0.3127, 0.5324], ["O", 0.0279, 0.683, 0.9469], ["Ca", 0.0268, 0.4446, 0.8099], ["Ca", 0.0831, 0.2011, 0.5187], ["Ca", 0.9907, 0.2804, 0.6979], ["O", 0.5176, 0.8383, 0.4448], ["O", 0.5001, 0.1936, 0.8462], ["O", 0.4453, 0.66, 0.9757], ["O", 0.0578, 0.4606, 0.6427]]}, "structure_after_r2scan": {"lattice_angstrom": [[8.708, 4.354, 0.0], [-4.354, 8.708, 0.0], [0.0, 0.0, 30.973]], "sites_fractional": [["Si", 0.0229, 0.0173, 0.4281], ["Si", 0.3101, 0.104, 0.4182], ["Si", 0.233, 0.4019, 0.4241], ["Si", 0.5171, 0.5077, 0.4174], ["Si", 0.3836, 0.7943, 0.4178], ["Si", 0.6752, 0.8855, 0.4233], ["Si", 0.5916, 0.1984, 0.4165], ["Si", 0.8758, 0.2998, 0.4298], ["Si", 0.8048, 0.6025, 0.4204], ["Si", 0.0961, 0.6989, 0.4203], ["C", 0.2592, 0.254, 0.3856], ["C", 0.3492, 0.9505, 0.3849], ["C", 0.4504, 0.6509, 0.384], ["C", 0.5511, 0.3516, 0.3839], ["C", 0.6466, 0.0431, 0.3873], ["C", 0.7469, 0.7506, 0.3865], ["C", 0.8508, 0.4476, 0.3886], ["C", 0.9514, 0.1559, 0.3915], ["C", 0.0472, 0.8571, 0.3897], ["C", 0.1536, 0.5453, 0.3885], ["Si", 0.1, 0.2036, 0.3532], ["Si", 0.1962, 0.9018, 0.3515], ["Si", 0.2991, 0.5979, 0.351], ["Si", 0.402, 0.3022, 0.3496], ["Si", 0.4996, 0.9976, 0.3504], ["Si", 0.6005, 0.701, 0.3503], ["Si", 0.7043, 0.4, 0.3511], ["Si", 0.803, 0.099, 0.3536], ["Si", 0.8989, 0.8037, 0.3527], ["Si", 0.0015, 0.4964, 0.3531], ["C", 0.15, 0.05, 0.3163], ["C", 0.45, 0.15, 0.3163], ["C", 0.35, 0.45, 0.3163], ["C", 0.65, 0.55, 0.3163], ["C", 0.55, 0.85, 0.3163], ["C", 0.85, 0.95, 0.3163], ["C", 0.75, 0.25, 0.3163], ["C", 0.05, 0.35, 0.3163], ["C", 0.95, 0.65, 0.3163], ["C", 0.25, 0.75, 0.3163], ["Si", 0.0, 0.0, 0.2812], ["Si", 0.3, 0.1, 0.2812], ["Si", 0.2, 0.4, 0.2812], ["Si", 0.5, 0.5, 0.2812], ["Si", 0.4, 0.8, 0.2812], ["Si", 0.7, 0.9, 0.2812], ["Si", 0.6, 0.2, 0.2812], ["Si", 0.9, 0.3, 0.2812], ["Si", 0.8, 0.6, 0.2812], ["Si", 0.1, 0.7, 0.2812], ["C", 0.25, 0.25, 0.246], ["C", 0.35, 0.95, 0.246], ["C", 0.45, 0.65, 0.246], ["C", 0.55, 0.35, 0.246], ["C", 0.65, 0.05, 0.246], ["C", 0.75, 0.75, 0.246], ["C", 0.85, 0.45, 0.246], ["C", 0.95, 0.15, 0.246], ["C", 0.05, 0.85, 0.246], ["C", 0.15, 0.55, 0.246], ["Si", 0.1, 0.2, 0.2109], ["Si", 0.2, 0.9, 0.2109], ["Si", 0.3, 0.6, 0.2109], ["Si", 0.4, 0.3, 0.2109], ["Si", 0.5, 1.0, 0.2109], ["Si", 0.6, 0.7, 0.2109], ["Si", 0.7, 0.4, 0.2109], ["Si", 0.8, 0.1, 0.2109], ["Si", 0.9, 0.8, 0.2109], ["Si", 1.0, 0.5, 0.2109], ["C", 0.15, 0.05, 0.1757], ["C", 0.45, 0.15, 0.1757], ["C", 0.35, 0.45, 0.1757], ["C", 0.65, 0.55, 0.1757], ["C", 0.55, 0.85, 0.1757], ["C", 0.85, 0.95, 0.1757], ["C", 0.75, 0.25, 0.1757], ["C", 0.05, 0.35, 0.1757], ["C", 0.95, 0.65, 0.1757], ["C", 0.25, 0.75, 0.1757], ["Si", 0.0, 0.0, 0.1406], ["Si", 0.3, 0.1, 0.1406], ["Si", 0.2, 0.4, 0.1406], ["Si", 0.5, 0.5, 0.1406], ["Si", 0.4, 0.8, 0.1406], ["Si", 0.7, 0.9, 0.1406], ["Si", 0.6, 0.2, 0.1406], ["Si", 0.9, 0.3, 0.1406], ["Si", 0.8, 0.6, 0.1406], ["Si", 0.1, 0.7, 0.1406], ["C", 0.25, 0.25, 0.1054], ["C", 0.35, 0.95, 0.1054], ["C", 0.45, 0.65, 0.1054], ["C", 0.55, 0.35, 0.1054], ["C", 0.65, 0.05, 0.1054], ["C", 0.75, 0.75, 0.1054], ["C", 0.85, 0.45, 0.1054], ["C", 0.95, 0.15, 0.1054], ["C", 0.05, 0.85, 0.1054], ["C", 0.15, 0.55, 0.1054], ["Si", 0.0998, 0.1976, 0.0711], ["Si", 0.1957, 0.8985, 0.0687], ["Si", 0.297, 0.6009, 0.0704], ["Si", 0.4034, 0.2982, 0.0706], ["Si", 0.5035, 0.0011, 0.069], ["Si", 0.5998, 0.7018, 0.0718], ["Si", 0.6977, 0.3996, 0.071], ["Si", 0.7961, 0.0996, 0.0684], ["Si", 0.9023, 0.8011, 0.0688], ["Si", 0.0025, 0.4977, 0.0716], ["C", 0.1464, 0.0508, 0.0346], ["C", 0.456, 0.1529, 0.0322], ["C", 0.3514, 0.4496, 0.0378], ["C", 0.6488, 0.5517, 0.0377], ["C", 0.5499, 0.8461, 0.0361], ["C", 0.8468, 0.95, 0.0319], ["C", 0.7441, 0.2553, 0.0333], ["C", 0.0519, 0.3483, 0.0368], ["C", 0.9552, 0.6427, 0.0354], ["C", 0.2417, 0.7473, 0.031], ["Si", 0.9915, 0.0229, 0.9976], ["Si", 0.3003, 0.0961, 0.0018], ["Si", 0.2095, 0.381, 0.0043], ["Si", 0.4938, 0.5193, 0.0046], ["Si", 0.3995, 0.8056, 0.0011], ["Si", 0.7004, 0.8717, 0.9977], ["Si", 0.5944, 0.2312, 0.993], ["Si", 0.8995, 0.3071, 0.0028], ["Si", 0.802, 0.5897, 0.0047], ["Si", 0.0988, 0.6617, 0.9953], ["O", 0.8553, 0.2284, 0.6402], ["O", 0.4034, 0.9875, 0.5186], ["Al", 0.7112, 0.6489, 0.675], ["O", 0.8549, 0.4517, 0.9753], ["O", 0.8438, 0.8387, 0.547], ["Al", 0.4158, 0.6605, 0.6995], ["O", 0.2542, 0.2417, 0.9767], ["Al", 0.2435, 0.4391, 0.6609], ["O", 0.0907, 0.1195, 0.7621], ["O", 0.9261, 0.7299, 0.8772], ["O", 0.8865, 0.8874, 0.789], ["O", 0.4552, 0.5207, 0.7348], ["O", 0.6346, 0.6704, 0.5692], ["O", 0.9508, 0.6505, 0.4451], ["Al", 0.3126, 0.8759, 0.5501], ["O", 0.2545, 0.1209, 0.8482], ["O", 0.9539, 0.0316, 0.4747], ["O", 0.4301, 0.2819, 0.5378], ["O", 0.7118, 0.8905, 0.8633], ["O", 0.6799, 0.991, 0.6187], ["Al", 0.8445, 0.0649, 0.6131], ["O", 0.9221, 0.3336, 0.4776], ["Al", 0.3588, 0.2747, 0.8479], ["O", 0.2053, 0.8237, 0.8906], ["O", 0.9442, 0.172, 0.9759], ["O", 0.0464, 0.4716, 0.8799], ["Al", 0.4646, 0.9475, 0.7363], ["O", 0.2001, 0.5957, 0.778], ["Al", 0.9273, 0.5705, 0.9065], ["Al", 0.732, 0.7992, 0.7733], ["O", 0.3692, 0.7949, 0.7358], ["Ca", 0.6041, 0.3751, 0.9], ["O", 0.2816, 0.3237, 0.7976], ["O", 0.3753, 0.7143, 0.5318], ["O", 0.8666, 0.0839, 0.7235], ["Al", 0.7657, 0.3798, 0.6281], ["O", 0.8262, 0.7042, 0.6383], ["Ca", 0.2867, 0.487, 0.5199], ["O", 0.1773, 0.3469, 0.468], ["O", 0.2434, 0.7458, 0.4446], ["O", 0.1801, 0.058, 0.4465], ["Al", 0.1769, 0.9559, 0.8534], ["Al", 0.0304, 0.8407, 0.9096], ["O", 0.7089, 0.4659, 0.6752], ["O", 0.6591, 0.0894, 0.5137], ["Ca", 0.2411, 0.5779, 0.8998], ["Al", 0.2987, 0.4549, 0.7555], ["O", 0.349, 0.9516, 0.9759], ["Al", 0.5425, 0.9025, 0.6393], ["Al", 0.9881, 0.9747, 0.7477], ["O", 0.6343, 0.2412, 0.7533], ["O", 0.7049, 0.6626, 0.8104], ["Al", 0.5817, 0.1198, 0.7939], ["Ca", 0.0499, 0.7341, 0.661], ["Al", 0.2064, 0.7722, 0.7627], ["Ca", 0.5572, 0.0179, 0.8998], ["O", 0.9794, 0.9436, 0.6232], ["Ca", 0.6849, 0.4846, 0.7558], ["Ca", 0.5878, 0.8313, 0.5177], ["Al", 0.8112, 0.6768, 0.5826], ["Al", 0.488, 0.1358, 0.5118], ["Al", 0.4601, 0.6705, 0.5821], ["O", 0.6341, 0.9353, 0.9569], ["Al", 0.8225, 0.9966, 0.5131], ["O", 0.2748, 0.6172, 0.6693], ["O", 0.6568, 0.5554, 0.4454], ["O", 0.0319, 0.9303, 0.9582], ["O", 0.1744, 0.5162, 0.9755], ["O", 0.4085, 0.0903, 0.7667], ["O", 0.6261, 0.1879, 0.9441], ["O", 0.6089, 0.9366, 0.7716], ["O", 0.02, 0.6772, 0.5823], ["O", 0.7735, 0.1276, 0.8145], ["Al", 0.2456, 0.1189, 0.7878], ["O", 0.384, 0.4099, 0.8826], ["O", 0.8919, 0.3606, 0.7613], ["O", 0.08, 0.8344, 0.7266], ["O", 0.7177, 0.2487, 0.445], ["O", 0.2149, 0.9078, 0.8009], ["O", 0.3831, 0.4667, 0.4457], ["O", 0.5473, 0.7256, 0.6643], ["O", 0.3614, 0.3106, 0.6416], ["O", 0.7437, 0.6995, 0.7274], ["O", 0.7465, 0.5587, 0.8957], ["O", 0.539, 0.3898, 0.9753], ["Ca", 0.5495, 0.226, 0.6793], ["O", 0.7546, 0.8838, 0.4679], ["Al", 0.8497, 0.9795, 0.8376], ["Al", 0.029, 0.4913, 0.5896], ["O", 0.4169, 0.8463, 0.5998], ["O", 0.3884, 0.5128, 0.588], ["O", 0.1472, 0.9307, 0.5482], ["O", 0.4873, 0.0008, 0.6836], ["O", 0.4525, 0.1547, 0.4475], ["Al", 0.4468, 0.3456, 0.5924], ["Al", 0.7508, 0.7111, 0.8623], ["Al", 0.8109, 0.2012, 0.7625], ["O", 0.7608, 0.724, 0.9776], ["O", 0.116, 0.3905, 0.5545], ["O", 0.8871, 0.1108, 0.5559], ["O", 0.6195, 0.3142, 0.6028], ["O", 0.8429, 0.4787, 0.5845], ["O", 0.2122, 0.3738, 0.7139], ["Al", 0.0082, 0.8621, 0.5736], ["O", 0.0019, 0.9843, 0.8688], ["Ca", 0.7646, 0.302, 0.533], ["O", 0.0319, 0.6813, 0.9462], ["Ca", 0.0485, 0.4326, 0.8085], ["Ca", 0.0912, 0.1928, 0.5184], ["Ca", 0.0102, 0.269, 0.6967], ["O", 0.5211, 0.8386, 0.4444], ["O", 0.5224, 0.1916, 0.8446], ["O", 0.4449, 0.6575, 0.9756], ["O", 0.0704, 0.4541, 0.6433]]}, "definitions": "The barrier for holes is the channel's valence edge less the insulator's, and that for electrons is the insulator's conduction edge less the channel's. By our own rule, the glass's valence edge passes over one filled level for every 20 anions, which in oxides usually puts it 0.2 to 0.7 eV under the highest, and with nitrogen can put it further. Its conduction edge passes over up to as many empty levels that are spread over fewer than ten atoms.", "run_times": ["r²SCAN and HSE06 on the channel's crystal in our DFT code (8 atoms): 9 s on 16 vCPUs (AMD EPYC).", "melt, quench and vibrations of the glass with PET-MAD, 6 runs (120 atoms): 1,281 to 2,503 s each on 4 vCPUs (AMD EPYC, Intel Xeon).", "r²SCAN relaxation of the glass in our DFT code, 6 runs (120 atoms): 113 to 518 s each on 16 vCPUs (AMD EPYC, Intel Xeon).", "levels of the glass in our DFT code, once with HSE06 and twice with dielectric-dependent PBE0, 6 runs (120 atoms): 210 to 281 s each on 16 vCPUs (AMD EPYC).", "melt and quench of the insulator on the channel with PET-MAD, 10 runs (244 atoms): 1,217 to 2,114 s each on 16 vCPUs (AMD EPYC).", "r²SCAN relaxation of the stack in our DFT code, 10 runs (244 atoms): 68 to 233 s each on 16 vCPUs (AMD EPYC, Intel Xeon)."]}